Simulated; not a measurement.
{"material": "Mo₀.₇₅W₀.₂₅Se₂ on MoSeTe", "family": "stacked monolayers of transition-metal dichalcogenides", "design": {"first": "MoSeTe", "second": "Mo0.75W0.25Se2"}, "what": "The band offsets of one monolayer on another. The barrier for an electron is the second sheet's conduction edge less the first's, and for a hole the first's valence edge less the second's. Where a sheet's two faces are of different elements, the one named last faces the other sheet. A polar sheet's free structure may be given either way up. No sheet's stability was tested. Structures are Cartesian, in Å.", "method": "Each free sheet is relaxed in r²SCAN+rVV10 within its structure type, after a rough relaxation in PBEsol. Its band edges against the vacuum are HSE06's, with r²SCAN's shift by spin–orbit coupling. A slightly strained common cell, relaxed in r²SCAN+rVV10, adds the dipole that joining makes. It stands for a twisted or incommensurate stack, on which the spacing and binding depend. The sheets' mixing of states and screening of each other are left out, as are excitons, and an alloy is one ordered cell. All is in VASP, without spin polarisation.", "check_against_measurements": {"summary": "Five measured barriers for electrons, all between dichalcogenides of Mo, W or Pt, were missed by 0.07 eV on average, and the difference between two that share a sheet by 0.13 eV, against 0.29 for predicting no change. Three are differences of excitons' energies that neglect their binding, so are probably too small (Baranowski 2017, Catanzaro 2023, Zhao 2024), one is converted from a valence offset (Li 2021, with Goryca 2019's gaps), and the only one from tunnelling spectra was missed by 0.26 eV (Zhang 2025). No polar sheet, no sheet of Zr, Hf or Pd, and no gap or binding energy was checked.", "properties": {"barrier for electrons": {"bar": "missed, with only five measured junctions and four independent changes, where it asks for six of each (their error in a change was 0.13 eV, against 0.29 for predicting none)", "least_change_taken_as_resolved": "0.3 eV"}}, "failed": {"barrier for holes": "an error in a change of 1.12 eV, against a bar of 0.35 and 1.07 for predicting no change, mostly through three doubtful measurements among nine"}}, "caution": "Some of these results are doubtful; see the notes after them.", "first": {"name": "MoSeTe", "formula": "MoTeSe", "structure_type": "trigonal prisms, like MoS₂", "edges_against_the_facing_vacuum_eV": {"r2SCAN": {"valence": -4.926, "conduction": -3.547}, "HSE06": {"valence": -5.104, "conduction": -3.388}, "HSE06_with_spin_orbit_shift": {"valence": -4.988, "conduction": -3.395}}, "edges_in_this_cell's_zone": ["K", "K"], "gap_eV": 1.592, "least_direct_gap_eV": 1.592, "vacuum_rise_from_far_to_facing_side_eV": -0.82, "before_relaxing": {"symbols": ["Se", "Mo", "Te"], "cell": [[3.3536, 0.0, 0.0], [-1.6768, 2.904303, 0.0], [0.0, 0.0, 17.613473]], "positions": [[-0.0, 1.936202, 7.0], [0.0, 0.0, 8.674731], [-0.0, 1.936202, 10.613473]]}, "relaxed": {"symbols": ["Se", "Mo", "Te"], "cell": [[3.423682, 0.0, 0.0], [-1.711841, 2.964995, 0.0], [0.0, 0.0, 17.458476]], "positions": [[-0.0, 1.976664, 7.0], [-0.0, 0.0, 8.606471], [-0.0, 1.976664, 10.458476]]}}, "second": {"name": "Mo0.75W0.25Se2", "formula": "Mo3WSe8", "structure_type": "trigonal prisms, with the metals ordered in a 2×2 cell", "edges_against_the_facing_vacuum_eV": {"r2SCAN": {"valence": -5.492, "conduction": -3.923}, "HSE06": {"valence": -5.688, "conduction": -3.773}, "HSE06_with_spin_orbit_shift": {"valence": -5.556, "conduction": -3.78}}, "edges_in_this_cell's_zone": ["K", "K"], "gap_eV": 1.776, "least_direct_gap_eV": 1.776, "vacuum_rise_from_far_to_facing_side_eV": -0.0, "before_relaxing": {"symbols": ["Se", "Mo", "Se", "Se", "Mo", "Se", "Se", "Mo", "Se", "Se", "W", "Se"], "cell": [[6.7072, 0.0, 0.0], [-3.3536, 5.808606, 0.0], [0.0, 0.0, 17.349461]], "positions": [[-0.0, 1.936202, 7.0], [0.0, 0.0, 8.674731], [-0.0, 1.936202, 10.349461], [-1.6768, 4.840505, 7.0], [-1.6768, 2.904303, 8.674731], [-1.6768, 4.840505, 10.349461], [3.3536, 1.936202, 7.0], [3.3536, 0.0, 8.674731], [3.3536, 1.936202, 10.349461], [1.6768, 4.840505, 7.0], [1.6768, 2.904303, 8.674731], [1.6768, 4.840505, 10.349461]]}, "relaxed": {"symbols": ["Se", "Mo", "Se", "Se", "Mo", "Se", "Se", "Mo", "Se", "Se", "W", "Se"], "cell": [[6.615529, 0.0, 0.0], [-3.307764, 5.729216, 0.0], [0.0, 0.0, 17.323961]], "positions": [[0.001049, 1.910344, 7.00189], [-3.303195, 5.726578, 8.661981], [0.001049, 1.910344, 10.322072], [-1.653882, 4.774347, 7.0], [-1.653882, 2.869885, 8.661981], [-1.653882, 4.774347, 10.323961], [3.306716, 1.910344, 7.00189], [-0.00457, 5.726578, 8.661981], [3.306716, 1.910344, 10.322072], [1.653882, 4.773136, 7.00189], [1.653882, 2.864608, 8.661981], [1.653882, 4.773136, 10.322072]]}}, "alignment": "type II, with electrons in Mo₀.₇₅W₀.₂₅Se₂ and holes in MoSeTe, 1.30 eV apart", "barriers_from_first_into_second_eV": {"electron": -0.292, "hole": 0.476}, "stack": {"principal_strains": [[-0.008, -0.008], [0.0082, 0.0082]], "spacing_A": 3.74, "rigid_binding_meV_per_A2": 17.51, "rise_of_second_sheet_by_the_dipole_eV": 0.093, "before_relaxing": {"symbols": ["Se", "Mo", "Te", "Se", "Mo", "Te", "Se", "Mo", "Te", "Se", "Mo", "Te", "Se", "Mo", "Te", "Se", "Mo", "Te", "Se", "Mo", "Te", "Se", "Mo", "Te", "Se", "Mo", "Te", "Se", "Mo", "Te", "Se", "Mo", "Te", "Se", "Mo", "Te", "Se", "Mo", "Te", "Se", "Mo", "Te", "Se", "Mo", "Te", "Se", "Mo", "Te", "Se", "Mo", "Te", "Se", "Mo", "Te", "Se", "Mo", "Te", "Se", "Mo", "Te", "Se", "Mo", "Te", "Se", "Mo", "Te", "Se", "Mo", "Te", "Se", "Mo", "Te", "Se", "Mo", "Te", "Se", "Mo", "Te", "Se", "Mo", "Te", "Se", "Mo", "Se", "Se", "Mo", "Se", "Se", "Mo", "Se", "Se", "W", "Se", "Se", "Mo", "Se", "Se", "Mo", "Se", "Se", "Mo", "Se", "Se", "W", "Se", "Se", "Mo", "Se", "Se", "Mo", "Se", "Se", "Mo", "Se", "Se", "W", "Se", "Se", "Mo", "Se", "Se", "Mo", "Se", "Se", "Mo", "Se", "Se", "W", "Se", "Se", "Mo", "Se", "Se", "Mo", "Se", "Se", "Mo", "Se", "Se", "W", "Se", "Se", "Mo", "Se", "Se", "Mo", "Se", "Se", "Mo", "Se", "Se", "W", "Se", "Se", "Mo", "Se", "Se", "Mo", "Se", "Se", "Mo", "Se", "Se", "W", "Se"], "cell": [[17.647091, 0.0, 0.0], [-8.823545, 15.28283, 0.0], [0.0, 0.0, 24.211437]], "positions": [[-3.921575, 13.584738, 7.0], [-5.882363, 13.584738, 8.606471], [-3.921575, 13.584738, 10.458476], [-3.921575, 10.188553, 7.0], [-5.882363, 10.188553, 8.606471], [-3.921575, 10.188553, 10.458476], [-0.980393, 11.886645, 7.0], [-2.941181, 11.886645, 8.606471], [-0.980393, 11.886645, 10.458476], [1.960789, 13.584738, 7.0], [0.0, 13.584738, 8.606471], [1.960789, 13.584738, 10.458476], [-0.980393, 8.490461, 7.0], [-2.941182, 8.490461, 8.606471], [-0.980393, 8.490461, 10.458476], [1.960789, 10.188553, 7.0], [0.0, 10.188553, 8.606471], [1.960789, 10.188553, 10.458476], [4.901971, 11.886645, 7.0], [2.941182, 11.886645, 8.606471], [4.901971, 11.886645, 10.458476], [7.843152, 13.584738, 7.0], [5.882364, 13.584738, 8.606471], [7.843152, 13.584738, 10.458476], [-0.980393, 5.094277, 7.0], [-2.941182, 5.094277, 8.606471], [-0.980393, 5.094277, 10.458476], [1.960789, 6.792369, 7.0], [0.0, 6.792369, 8.606471], [1.960789, 6.792369, 10.458476], [4.90197, 8.490461, 7.0], [2.941182, 8.490461, 8.606471], [4.90197, 8.490461, 10.458476], [7.843152, 10.188553, 7.0], [5.882364, 10.188553, 8.606471], [7.843152, 10.188553, 10.458476], [-6.862757, 11.886645, 7.0], [8.823546, 11.886645, 8.606471], [-6.862757, 11.886645, 10.458476], [1.960789, 3.396184, 7.0], [0.0, 3.396184, 8.606471], [1.960789, 3.396184, 10.458476], [4.90197, 5.094277, 7.0], [2.941182, 5.094277, 8.606471], [4.90197, 5.094277, 10.458476], [7.843152, 6.792369, 7.0], [5.882364, 6.792369, 8.606471], [7.843152, 6.792369, 10.458476], [10.784334, 8.490461, 7.0], [8.823546, 8.490461, 8.606471], [10.784334, 8.490461, 10.458476], [1.960789, 0.0, 7.0], [0.0, 0.0, 8.606471], [1.960789, 0.0, 10.458476], [4.90197, 1.698092, 7.0], [2.941182, 1.698092, 8.606471], [4.90197, 1.698092, 10.458476], [7.843152, 3.396184, 7.0], [5.882364, 3.396184, 8.606471], [7.843152, 3.396184, 10.458476], [10.784334, 5.094277, 7.0], [8.823545, 5.094277, 8.606471], [10.784334, 5.094277, 10.458476], [-3.921575, 6.792369, 7.0], [11.764727, 6.792369, 8.606471], [-3.921575, 6.792369, 10.458476], [7.843152, 0.0, 7.0], [5.882364, 0.0, 8.606471], [7.843152, 0.0, 10.458476], [10.784334, 1.698092, 7.0], [8.823545, 1.698092, 8.606471], [10.784334, 1.698092, 10.458476], [13.725516, 3.396184, 7.0], [11.764727, 3.396184, 8.606471], [13.725516, 3.396184, 10.458476], [13.725516, 0.0, 7.0], [11.764727, 0.0, 8.606471], [13.725516, 0.0, 10.458476], [-0.980393, 1.698092, 7.0], [14.705909, 1.698092, 8.606471], [-0.980393, 1.698092, 10.458476], [9.7626, 7.083431, 17.209547], [11.651076, 2.357282, 15.549456], [9.7626, 7.083431, 13.889365], [10.394052, 3.808769, 17.211437], [11.022564, 5.623126, 15.549456], [10.394052, 3.808769, 13.887476], [6.613332, 8.174369, 17.209547], [8.508517, 3.445897, 15.549456], [6.613332, 8.174369, 13.889365], [7.243186, 4.901553, 17.209547], [7.873039, 6.719784, 15.549456], [7.243186, 4.901553, 13.889365], [11.023106, 0.533646, 17.209547], [4.088037, 11.090328, 15.549456], [11.023106, 0.533646, 13.889365], [2.831013, 12.541814, 17.211437], [3.459525, 14.356172, 15.549456], [2.831013, 12.541814, 13.887476], [7.873838, 1.624585, 17.209547], [0.945478, 12.178942, 15.549456], [7.873838, 1.624585, 13.889365], [-0.319853, 13.634598, 17.209547], [9.133546, 0.17, 15.549456], [-0.319853, 13.634598, 13.889365], [3.460067, 9.266692, 17.209547], [5.348544, 4.540544, 15.549456], [3.460067, 9.266692, 13.889365], [4.09152, 5.99203, 17.211437], [4.720031, 7.806388, 15.549456], [4.09152, 5.99203, 13.887476], [0.3108, 10.35763, 17.209547], [2.205985, 5.629158, 15.549456], [0.3108, 10.35763, 13.889365], [0.940654, 7.084814, 17.209547], [1.570507, 8.903045, 15.549456], [0.940654, 7.084814, 13.889365], [4.720574, 2.716908, 17.209547], [-2.214495, 13.273589, 15.549456], [4.720574, 2.716908, 13.889365], [-3.471519, 14.725076, 17.211437], [5.980538, 1.256603, 15.549456], [-3.471519, 14.725076, 13.887476], [1.571306, 3.807846, 17.209547], [-5.357054, 14.362204, 15.549456], [1.571306, 3.807846, 13.889365], [2.20116, 0.53503, 17.209547], [2.831013, 2.353261, 15.549456], [2.20116, 0.53503, 13.889365], [-2.842465, 11.449953, 17.209547], [-0.953989, 6.723805, 15.549456], [-2.842465, 11.449953, 13.889365], [-2.211013, 8.175291, 17.211437], [-1.582501, 9.989649, 15.549456], [-2.211013, 8.175291, 13.887476], [-5.991733, 12.540892, 17.209547], [-4.096548, 7.81242, 15.549456], [-5.991733, 12.540892, 13.889365], [12.285212, 9.268076, 17.209547], [-4.732025, 11.086307, 15.549456], [12.285212, 9.268076, 13.889365], [-1.581959, 4.900169, 17.209547], [17.953608, 0.174021, 15.549456], [-1.581959, 4.900169, 13.889365], [16.696584, 1.625507, 17.211437], [-0.321995, 3.439865, 15.549456], [16.696584, 1.625507, 13.887476], [12.915864, 5.991108, 17.209547], [14.811049, 1.262636, 15.549456], [12.915864, 5.991108, 13.889365], [13.545718, 2.718291, 17.209547], [14.175572, 4.536523, 15.549456], [13.545718, 2.718291, 13.889365], [8.502093, 13.633215, 17.209547], [10.39057, 8.907067, 15.549456], [8.502093, 13.633215, 13.889365], [9.133546, 10.358553, 17.211437], [9.762057, 12.17291, 15.549456], [9.133546, 10.358553, 13.887476], [5.352826, 14.724153, 17.209547], [7.248011, 9.995681, 15.549456], [5.352826, 14.724153, 13.889365], [5.98268, 11.451337, 17.209547], [6.612533, 13.269568, 15.549456], [5.98268, 11.451337, 13.889365]]}, "relaxed": {"symbols": ["Se", "Mo", "Te", "Se", "Mo", "Te", "Se", "Mo", "Te", "Se", "Mo", "Te", "Se", "Mo", "Te", "Se", "Mo", "Te", "Se", "Mo", "Te", "Se", "Mo", "Te", "Se", "Mo", "Te", "Se", "Mo", "Te", "Se", "Mo", "Te", "Se", "Mo", "Te", "Se", "Mo", "Te", "Se", "Mo", "Te", "Se", "Mo", "Te", "Se", "Mo", "Te", "Se", "Mo", "Te", "Se", "Mo", "Te", "Se", "Mo", "Te", "Se", "Mo", "Te", "Se", "Mo", "Te", "Se", "Mo", "Te", "Se", "Mo", "Te", "Se", "Mo", "Te", "Se", "Mo", "Te", "Se", "Mo", "Te", "Se", "Mo", "Te", "Se", "Mo", "Se", "Se", "Mo", "Se", "Se", "Mo", "Se", "Se", "W", "Se", "Se", "Mo", "Se", "Se", "Mo", "Se", "Se", "Mo", "Se", "Se", "W", "Se", "Se", "Mo", "Se", "Se", "Mo", "Se", "Se", "Mo", "Se", "Se", "W", "Se", "Se", "Mo", "Se", "Se", "Mo", "Se", "Se", "Mo", "Se", "Se", "W", "Se", "Se", "Mo", "Se", "Se", "Mo", "Se", "Se", "Mo", "Se", "Se", "W", "Se", "Se", "Mo", "Se", "Se", "Mo", "Se", "Se", "Mo", "Se", "Se", "W", "Se", "Se", "Mo", "Se", "Se", "Mo", "Se", "Se", "Mo", "Se", "Se", "W", "Se"], "cell": [[17.647091, 0.0, 0.0], [-8.823545, 15.28283, 0.0], [0.0, 0.0, 24.526397]], "positions": [[-3.921812, 13.584398, 7.00084], [-5.882675, 13.58327, 8.615328], [-3.922447, 13.581415, 10.480917], [-3.921367, 10.188466, 7.000996], [-5.882496, 10.188048, 8.616762], [-3.920913, 10.188312, 10.48248], [-0.980568, 11.886931, 7.001048], [-2.941054, 11.886001, 8.616583], [-0.980247, 11.886435, 10.483111], [1.960612, 13.584548, 7.000934], [-0.000459, 13.584793, 8.616679], [1.95868, 13.586658, 10.48182], [-0.980503, 8.49017, 7.000875], [-2.940349, 8.490977, 8.616419], [-0.97724, 8.491547, 10.481246], [1.96124, 10.188535, 7.001019], [0.00052, 10.188937, 8.616612], [1.960986, 10.189391, 10.482662], [4.901813, 11.886885, 7.000769], [2.940418, 11.88719, 8.616472], [4.898356, 11.888119, 10.48027], [7.84289, 13.584346, 7.000333], [5.880912, 13.585052, 8.615014], [7.838834, 13.584507, 10.475871], [-0.979985, 5.094329, 7.000284], [14.706656, 5.095505, 8.614966], [-0.976433, 5.095758, 10.475403], [1.960848, 6.792623, 7.000677], [0.00142, 6.793026, 8.615356], [1.964206, 6.791609, 10.479462], [4.90195, 8.490117, 7.000923], [2.94178, 8.490745, 8.616626], [4.901701, 8.489892, 10.482238], [7.843424, 10.188422, 7.000838], [5.881623, 10.188569, 8.616734], [7.840047, 10.188267, 10.48139], [10.784017, 11.886759, 7.00069], [8.822497, 11.885946, 8.615779], [10.781578, 11.884615, 10.479668], [1.960785, 3.395894, 7.000256], [0.000855, 3.396375, 8.613677], [1.963418, 3.393268, 10.475027], [4.902468, 5.0943, 7.000776], [2.942449, 5.093917, 8.615493], [4.904156, 5.09157, 10.480739], [7.843014, 6.792655, 7.00103], [5.882779, 6.792159, 8.617258], [7.843239, 6.79211, 10.483363], [10.784041, 8.490128, 7.00094], [8.823201, 8.490308, 8.617422], [10.783935, 8.491207, 10.482474], [1.961064, -0.0001, 7.000246], [-0.000597, -0.000664, 8.613693], [1.95937, -0.003633, 10.475026], [4.901871, 1.69839, 7.000667], [2.941714, 1.696817, 8.614635], [4.902723, 1.693854, 10.47922], [7.843016, 3.396058, 7.000923], [5.882915, 3.395419, 8.616509], [7.844008, 3.395361, 10.482277], [10.784565, 5.094427, 7.000865], [8.823603, 5.094541, 8.617428], [10.78539, 5.096917, 10.481654], [-3.92181, 6.792711, 7.000741], [11.764982, 6.793079, 8.616836], [-3.918756, 6.795198, 10.480067], [7.843443, 0.000131, 7.001009], [5.882394, -0.001159, 8.616227], [7.842638, -0.001141, 10.482567], [10.784102, 1.698604, 7.000767], [8.82319, 1.698218, 8.616783], [10.783624, 1.700946, 10.480439], [13.72527, 3.39609, 7.000369], [11.764445, 3.397383, 8.61597], [13.726669, 3.400217, 10.476276], [13.725761, 0.000112, 7.000357], [11.763572, 0.000924, 8.615645], [13.722681, 0.003195, 10.476222], [-0.980578, 1.698415, 7.0], [14.705287, 1.699035, 8.613953], [-0.980682, 1.698763, 10.472347], [9.761705, 7.082971, 17.522773], [11.650066, 2.35656, 15.872529], [9.76137, 7.082304, 14.217923], [10.394205, 3.80876, 17.52538], [11.021559, 5.621804, 15.871822], [10.392977, 3.80653, 14.216633], [6.613788, 8.173806, 17.52254], [8.50865, 3.446018, 15.871294], [6.614625, 8.174226, 14.217678], [7.243199, 4.901984, 17.52296], [7.873049, 6.719503, 15.871165], [7.242773, 4.903639, 14.217448], [11.022187, 0.533433, 17.522853], [4.088161, 11.090381, 15.871286], [11.023181, 0.530455, 14.220236], [2.830819, 12.541715, 17.525285], [3.459483, 14.354169, 15.872322], [2.832687, 12.539601, 14.215996], [7.874272, 1.624076, 17.522874], [0.946188, 12.178679, 15.870345], [7.874421, 1.624941, 14.218222], [-0.319764, 13.635334, 17.522615], [9.133231, 0.169534, 15.870866], [-0.31853, 13.635149, 14.217337], [3.459312, 9.266758, 17.522923], [5.347873, 4.542246, 15.871936], [3.459271, 9.266239, 14.21834], [4.091235, 5.992186, 17.525379], [4.719745, 7.806434, 15.87155], [4.090123, 5.994761, 14.217689], [0.311396, 10.357066, 17.52285], [2.205811, 5.630567, 15.872994], [0.310098, 10.356606, 14.217125], [0.940612, 7.08514, 17.523293], [1.570077, 8.903338, 15.871636], [0.937052, 7.086311, 14.221653], [4.720012, 2.716948, 17.523152], [-2.214526, 13.274477, 15.870615], [4.719564, 2.720943, 14.221155], [-3.471667, 14.724903, 17.525285], [5.980545, 1.257064, 15.871612], [-3.4702, 14.728239, 14.217457], [1.571915, 3.807528, 17.523773], [-5.355312, 14.363095, 15.872819], [1.569552, 3.810034, 14.226309], [2.201456, 0.535939, 17.523445], [2.831307, 2.354878, 15.873464], [2.203095, 0.539052, 14.225576], [-2.842965, 11.450021, 17.522852], [-0.955781, 6.72457, 15.872742], [-2.843202, 11.450833, 14.217904], [-2.211189, 8.175431, 17.525432], [-1.583059, 9.989272, 15.870699], [-2.214332, 8.174764, 14.217017], [-5.991415, 12.540554, 17.523456], [-4.0968, 7.812237, 15.871606], [-5.988534, 12.542528, 14.220798], [12.285579, 9.268972, 17.523022], [-4.731387, 11.086391, 15.871646], [12.285034, 9.268228, 14.218393], [-1.582683, 4.900046, 17.52396], [0.306953, 0.174729, 15.874951], [-1.586561, 4.898936, 14.225271], [16.696684, 1.625661, 17.526397], [-0.322934, 3.439623, 15.874892], [16.696772, 1.624781, 14.226072], [12.916057, 5.990734, 17.523113], [14.811619, 1.261753, 15.874571], [12.913443, 5.988067, 14.220809], [13.546079, 2.718921, 17.523635], [14.174586, 4.535697, 15.873656], [13.544463, 2.715186, 14.224653], [8.501374, 13.633171, 17.523657], [10.390611, 8.907194, 15.871468], [8.505916, 13.632955, 14.225151], [9.133875, 10.3586, 17.525364], [9.76341, 12.172128, 15.872652], [9.136407, 10.358266, 14.216391], [5.35315, 14.723266, 17.523656], [7.249729, 9.995537, 15.871769], [5.35575, 14.720341, 14.224838], [5.983096, 11.452036, 17.523114], [6.613932, 13.268504, 15.873086], [5.986431, 11.449952, 14.220915]]}}, "notes_on_the_results": {"warnings": ["One barrier is too near zero for this method to settle the type of alignment."]}, "run_times": ["r²SCAN+rVV10 relaxation of a free sheet in VASP, on 9×9 k-points (3 atoms): 276 s on 16 vCPUs (Intel Xeon).", "r²SCAN and HSE06 bands of a free sheet in VASP, on 18×18 k-points (3 atoms): 312 s on 16 vCPUs (Intel Xeon).", "r²SCAN bands of a free sheet with spin–orbit coupling in VASP, on 36×36 k-points (3 atoms): 416 s on 16 vCPUs (Intel Xeon).", "r²SCAN+rVV10 relaxation of a free sheet in VASP, on 5×5 k-points (12 atoms): 1,054 s on 16 vCPUs (AMD EPYC).", "r²SCAN and HSE06 bands of a free sheet in VASP, on 6×6 k-points (12 atoms): 244 s on 60 vCPUs (AMD EPYC).", "r²SCAN bands of a free sheet with spin–orbit coupling in VASP, on 6×6 k-points (12 atoms): 216 s on 60 vCPUs (AMD EPYC).", "r²SCAN+rVV10 search for the stack's spacing in VASP, on 2×2 k-points (165 atoms): 17,732 s on 60 vCPUs (AMD EPYC).", "r²SCAN+rVV10 relaxation of the stack in VASP, on 2×2 k-points (165 atoms): 12,145 s on 60 vCPUs (AMD EPYC).", "r²SCAN+rVV10 energy and dipole of the stack in VASP, on 2×2 k-points (165 atoms): 8,531 s on 60 vCPUs (AMD EPYC).", "r²SCAN+rVV10 energy and dipole of the stack's lower sheet in VASP, on 2×2 k-points (81 atoms): 3,878 s on 60 vCPUs (AMD EPYC).", "r²SCAN+rVV10 energy and dipole of the stack's upper sheet in VASP, on 2×2 k-points (84 atoms): 3,664 s on 60 vCPUs (AMD EPYC)."]}